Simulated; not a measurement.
{"reaction": "GeH3(iPr) → GeH4 + propene", "what": "β-Hydride elimination from iPr in isopropylgermane, in the gas", "ligands": {"iPr": "isopropyl"}, "about": "Each species is calculated as one uncharged molecule in vacuum, in its lowest form found, whatever its form in a real solid, liquid or vapour. Molecules are chosen to fill series, and some have never been made.", "series": ["β-Hydride elimination from iPr in MH3(iPr), in the gas", "β-Hydride elimination from X in GeH3X, in the gas", "β-Hydride elimination from iPr in Ge(iPr)Z3, in the gas"], "method": {"program": "The DFT code, in Gaussian basis sets, with all electrons and scalar relativity (X2C).", "structures": "Shapes, conformers and spins were searched with the learned potential OrbMol-v2. The lowest few of each spin were then relaxed in PBE0-D3(BJ), which also gave the harmonic vibrations. That used x2c-TZVPPall on C and H, and the energies' basis on other atoms.", "energies": "Single points on those structures, each with a search for lower electronic states, in x2c-TZVPPall (quadruple zeta from K on) with added diffuse functions, and with no counterpoise correction. Open shells are unrestricted, and so is a singlet where that lowers it. Each species has the spin that is lowest in ωB97M-V, which is the main method. ωB97M(2) is a double hybrid.", "CCSD(T)": "On restricted Hartree–Fock orbitals, in x2c-TZVPPall, plus MP2's change on going to x2c-QZVPPall with added diffuse functions. Hf to Hg instead have cc-pwCVTZ-PP and cc-pwCVQZ-PP, with core potentials. The valence is correlated, with any shells just under it, and the rest is frozen. It isn't extrapolated to a complete basis.", "thermal_terms": "An ideal gas at 1 bar, of rigid rotors with PBE0-D3(BJ)'s unscaled harmonic vibrations. The entropy of modes under about 100 cm⁻¹ is damped by Grimme's formula. Only one conformer counts, so entropies and free energies of floppy molecules are rough. All the methods share these terms, and the spin–orbit shift.", "charges_and_bond_orders": "Intrinsic charges and spin populations come from the DFT code's own form of intrinsic atomic orbitals, and bond orders are Wiberg–Mayer indices in similar orbitals.", "spin_orbit_coupling": "Only degenerate radicals' first-order lowering is counted, from their PBE0 orbitals, or for a free atom from the DFT code's built-in PBE atom."}, "check_against_measurements": "This kind of step is unchecked, as the check had no such case. On 16 measured enthalpies of reductive elimination (of H2, CH4, SiH4 or a halogen, mostly from groups 13 and 14), ωB97M-V is off by a mean of 11 kJ/mol (3.7%), and passes the marks that were set beforehand.", "check_of_the_search": "Of 139 random reactions that were searched again, with 2.5 times the effort and other random starts, 0 of 263 species and 2 of 32 saddles came out over 4 kJ/mol lower. The largest fall in a barrier was 41 kJ/mol (13%). The reaction enthalpies moved by a mean of 0.1 kJ/mol (0.04%). That leaves out 1 whose repeat hadn't ended.", "products_less_reactants": {"enthalpy_at_298_K_kJ_per_mol": {"ωB97M-V": 97.5, "PBE0-D3(BJ)": 108.3, "r²SCAN-D4": 99.2, "ωB97M(2)": 100.1, "CCSD(T)": 97.6}, "agreement": "The 5 values agree on its sign. They span 11 kJ/mol, or 11% of ωB97M-V's.", "its_parts_kJ_per_mol": {"ωB97M-V electronic energy": 113.0, "spin–orbit shift": 0.0, "PBE0-D3(BJ) zero-point energy": -18.7, "heating to 298 K": 3.2}, "PBE0-D3(BJ)_entropy_at_298_K_J_per_mol_K": 143, "ωB97M-V_Gibbs_energy_at_1_bar_kJ_per_mol": {"298 K": 55, "500 K": 26, "700 K": -2}, "D3(BJ)_dispersion's_part_of_PBE0's_value_kJ_per_mol": 9.9}, "barrier": {"path": "One step, in the reactant's spin, in which a hydrogen moves from the ligand's β carbon to the centre, through a four-membered ring. No other mechanism was searched, and one may be faster.", "search": "It's the lowest found in 40 tries with the learned potential OrbMol-v2, refined in ωB97M-V. It was followed downhill to both sides in ωB97M-V too.", "check_against_measurements": "This reaction counts as unchecked, as the check had too few cases like it. A check on 9 measured activation energies (of β-hydride elimination from alkyls of B, Al and Ga, and of the decay of SiH4, Si2H6 and GeH4) missed its marks, as only 5 gave a saddle in PBE0. With ωB97M-V added for such saddles, 9 of the same cases give one, and ωB97M-V is off by a mean of 10 kJ/mol (6.3%), and most on Si2H6, whose saddle lies under its products. Its changes between like molecules are 83% off, and too few are clear for a verdict.", "notes": ["PBE0-D3(BJ) gave no saddle here that could be followed down to both sides, so for this barrier the structures and vibrations of the saddle and the reactants are ωB97M-V's."], "from_the_separate_reactants_to_the_saddle_without_tunnelling": {"its_parts_kJ_per_mol": {"ωB97M-V electronic energy": 413.5, "spin–orbit shift": 0.0, "ωB97M-V zero-point energy": -19.4, "heating to 298 K": 0.2}, "ωB97M-V_entropy_at_298_K_J_per_mol_K": 8, "ωB97M-V_Gibbs_energy_at_1_bar_kJ_per_mol": {"298 K": 392, "500 K": 391, "700 K": 390}, "D3(BJ)_dispersion's_part_of_PBE0's_value_kJ_per_mol": -0.2}, "saddle_in_ωB97M-V_with_PBE0's_charges_and_orders": {"imaginary_wavenumber_cm⁻¹": 1239, "breaking": [{"bond": "C–H", "length_Å": 1.362, "order": 0.48}, {"bond": "Ge–C", "length_Å": 2.284, "order": 0.35}], "forming": [{"bond": "Ge–H", "length_Å": 1.721, "order": 0.38}], "moving_hydrogen's_intrinsic_charge_e": 0.02, "centre's_intrinsic_charge_e": 0.63, "atoms_Å": "Ge 0.000 0.000 0.000; H 1.568 -0.187 -0.197; H -0.104 1.530 -0.132; H -0.504 -1.305 -0.630; C -1.192 -0.283 1.984; C -2.068 0.202 0.948; C -2.548 1.622 1.043; H -1.006 0.362 2.842; H -1.243 -1.329 2.263; H 0.137 -0.321 1.685; H -2.725 -0.536 0.510; H -3.033 1.866 1.995; H -1.719 2.334 0.925; H -3.261 1.843 0.249"}}, "rates": {"method": "Transition-state theory for this one path, with no tunnelling or recrossing. It's capped where the step or its reverse would outrun the collisions of hard spheres 5 Å across. It's the forward rate alone, in the high-pressure limit, so a small molecule at a reactor's pressure can be far slower, and a surface far faster. The rates aren't checked against measurements, and an error of 10 kJ/mol changes one 8-fold at 300 °C. The methods share their entropies, whose error can be tenfold too, and isn't in the spread.", "200 °C": {"log10_of_the_rate_per_s": {"ωB97M-V": -30.2, "PBE0-D3(BJ)": -28.8, "r²SCAN-D4": -28.4, "ωB97M(2)": -31.2, "CCSD(T)": -31.3}, "spread_across_methods_in_powers_of_ten": 2.9, "in_ωB97M-V": {"set_by": "the saddle", "ΔH_kJ_per_mol": 394, "log10_of_the_prefactor_of_exp(−ΔH/RT)_per_s": 13.4}}, "300 °C": {"log10_of_the_rate_per_s": {"ωB97M-V": -22.5, "PBE0-D3(BJ)": -21.3, "r²SCAN-D4": -21.1, "ωB97M(2)": -23.4, "CCSD(T)": -23.4}, "spread_across_methods_in_powers_of_ten": 2.4, "in_ωB97M-V": {"set_by": "the saddle", "ΔH_kJ_per_mol": 394, "log10_of_the_prefactor_of_exp(−ΔH/RT)_per_s": 13.4}}, "400 °C": {"log10_of_the_rate_per_s": {"ωB97M-V": -17.1, "PBE0-D3(BJ)": -16.1, "r²SCAN-D4": -15.9, "ωB97M(2)": -17.9, "CCSD(T)": -17.9}, "spread_across_methods_in_powers_of_ten": 2.0, "in_ωB97M-V": {"set_by": "the saddle", "ΔH_kJ_per_mol": 394, "log10_of_the_prefactor_of_exp(−ΔH/RT)_per_s": 13.5}}}, "species": [{"species": "GeH3(iPr)", "name": "isopropylgermane", "formula": "C3H10Ge", "spin": "singlet", "starts_relaxed": {"by the learned potential": 16, "by DFT, until clearly higher": 1}, "in_PBE0-D3(BJ)": {"bonds_to_the_centre": [{"ligand": "H", "count": 3, "distances_Å": {"Ge–H": 1.533}, "bond_order": 0.96, "relaxed_force_constant_N_per_m": 262, "ligand's_intrinsic_charge_e": -0.1}, {"ligand": "iPr", "count": 1, "distances_Å": {"Ge–C": 1.962}, "bond_order": 0.92, "relaxed_force_constant_N_per_m": 244, "ligand's_intrinsic_charge_e": -0.19}], "angles_degrees": {"C–Ge–H": [109, 111], "H–Ge–H": [108, 109]}, "centre's_charge_e": {"intrinsic": 0.47, "Bader": 1.4}, "dipole_moment_D": 0.9, "highest_filled_level_eV": -7.9, "orbital_gap_eV": 7.67, "zero_point_energy_kJ_per_mol": 305.8, "entropy_at_298_K_J_per_mol_K": 339, "strongest_harmonic_infrared_bands_[cm⁻¹,km/mol]": [[830, 167], [888, 60], [2128, 226], [2134, 151], [3029, 68]], "atoms_Å": "Ge 0.000 0.000 0.000; H 1.224 0.702 0.599; H -0.330 0.658 -1.343; H 0.356 -1.470 -0.246; C -1.197 -0.541 2.558; C -1.511 0.155 1.242; C -1.886 1.614 1.451; H -2.049 -0.481 3.242; H -0.957 -1.597 2.419; H -0.346 -0.070 3.059; H -2.346 -0.362 0.758; H -1.061 2.173 1.902; H -2.148 2.110 0.514; H -2.744 1.702 2.125"}}, {"species": "GeH4", "name": "germane", "formula": "H4Ge", "spin": "singlet", "starts_relaxed": {"by the learned potential": 16, "by DFT, until clearly higher": 3}, "in_PBE0-D3(BJ)": {"bonds_to_the_centre": [{"ligand": "H", "count": 4, "distances_Å": {"Ge–H": 1.525}, "bond_order": 0.98, "relaxed_force_constant_N_per_m": 272, "ligand's_intrinsic_charge_e": -0.08}], "angles_degrees": {"H–Ge–H": [109, 110]}, "centre's_charge_e": {"intrinsic": 0.33, "Bader": 1.37}, "dipole_moment_D": 0.0, "highest_filled_level_eV": -9.63, "orbital_gap_eV": 9.37, "zero_point_energy_kJ_per_mol": 77.8, "entropy_at_298_K_J_per_mol_K": 217, "strongest_harmonic_infrared_bands_[cm⁻¹,km/mol]": [[822, 287], [2170, 375]], "atoms_Å": "Ge 0.000 0.000 0.000; H 1.116 -0.824 -0.632; H 0.448 1.453 0.119; H -0.317 -0.553 1.386; H -1.247 -0.076 -0.874"}}, {"species": "propene", "name": "propene", "formula": "C3H6", "smiles": "C=CC", "spin": "singlet"}], "run_times": ["search over shapes, conformers and spins, with the learned potential OrbMol-v2, 3 runs (5 to 14 atoms): 17 to 37 s each on 4 vCPUs (AMD EPYC).", "PBE0-D3(BJ) relaxations and vibrations, in the DFT code, 3 runs (5 to 14 atoms): 12 to 130 s each on 4 vCPUs (AMD EPYC).", "single points in four functionals, with PBE0's charges and bond orders, in the DFT code, 5 runs (5 to 14 atoms): 11 to 112 s each on 4 vCPUs (AMD EPYC).", "CCSD(T) in a triple-zeta basis, and MP2 in a quadruple-zeta one, in the DFT code, 3 runs (14 atoms): 45 to 51 s each on 16 vCPUs (AMD EPYC, Intel Xeon).", "CCSD(T) in a triple-zeta basis, and MP2 in a quadruple-zeta one, in the DFT code (5 atoms): 5 s on 4 vCPUs (AMD EPYC).", "CCSD(T) in a triple-zeta basis, and MP2 in a quadruple-zeta one, in the DFT code (9 atoms): 7 s on 8 vCPUs (AMD EPYC).", "search for the saddle point, with the learned potential OrbMol-v2 (14 atoms): 316 s on 4 vCPUs (AMD EPYC).", "PBE0-D3(BJ) saddle search and vibrations, in the DFT code (14 atoms): 79 s on 4 vCPUs (AMD EPYC).", "ωB97M-V saddle search, relaxations and vibrations, in the DFT code (14 atoms): 576 s on 8 vCPUs (AMD EPYC)."]}